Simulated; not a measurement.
{"fragment": "CC(O)CHC(C)O", "formula": "C5HO2", "face": "Mo(111)", "about": "Part of a network of reactions for the thermal atomic layer deposition of Mo on itself. The slab was cut from the crystal at rev-vdW-DF2's lattice (a = 3.149 Å), and is 9.7 Å thick, with its lowest 50% of atoms held. In rev-vdW-DF2 its surface energy is 8% above that of the lowest face that was tried, (110). In rev-vdW-DF2's tests of this slab with Cl, CO and an adatom, a finer k-mesh than the energies' moved an energy of adsorption by up to 0.03 eV (1.5%), a wider cell (where the site was the same) by 0.010 eV (0.6%), and more held layers by 0.06 eV (3.7%), where the percentages are of those energies' mean size.", "method": "Plane-wave PAW DFT. rev-vdW-DF2 made the structures and vibrations, from starts that learned potentials proposed, and r²SCAN+rVV10, optB88-vdW and RPBE are single points on those structures. optB88-vdW is close kin to rev-vdW-DF2, so their agreement shows little, and RPBE has no dispersion, so it binds large fragments too weakly. A star marks what is adsorbed. Each fragment is alone in its cell on a clean face, where a film that grows is crowded and rough. Energies are electronic, with no zero-point energy unless they say so. The slab is Mo84, with its lowest 42 atoms held, in a cell of 1.20 nm² by 25 Å, with a dipole correction. Its k-mesh is 2×2 shifted for structures and 3×3 shifted for energies, which are extrapolated from a Gaussian smearing of 0.2 eV. Each energy had a search for lower electronic states. rev-vdW-DF2's also tested for a magnet, and the other methods have spin only where it found one. Free molecules and solids were relaxed in rev-vdW-DF2 too, in cells and meshes of their own, and each method has one cutoff for them and the slab. Atoms count as bonded within 1.22 times the sum of their covalent radii plus 0.1 Å, and hollows of different stacking aren't told apart. Wavenumbers are with the slab held still, so by the reduced mass the stretch of a bond to one of its atoms is too low, by up to about half where that atom is much the lighter.", "search": "The learned potential PET-MAD relaxed 112 starts, which were made by docking it at random sites. It then tried 96 changes to the lowest. Another learned potential relaxed 144 more starts. DFT relaxed 5 of the proposed structures.", "known_errors": ["Against 9 binding energies of H, O and small molecules on Ru, Rh and Ir, derived from measurements, the mean absolute error was 0.33 eV (29% of the mean size) in rev-vdW-DF2, 0.49 (43%) in r²SCAN+rVV10, 0.33 (29%) in optB88-vdW and 0.29 (25%) in RPBE. In rev-vdW-DF2, all of them were too strong. RPBE's error is mostly that of NH₃ and two alkanes, which it binds too weakly or not at all. In rev-vdW-DF2, 7 differences between them of over 0.2 eV (0.61 on average) were 25% off, and 100% had the right sign. So rev-vdW-DF2 missed our pass mark (0.2 eV and 25%, with differences under 50% off and 85% right in sign). Trends between faces are barely tested. No measured case had a halogen, a precursor or a large ligand, or was on Mo or a compound.", "A random 75 early fragments were searched again, about three times as hard and from another seed. In rev-vdW-DF2 that found a state over 0.1 eV lower (3% of a mean formation energy) in 6 of them, by at most 0.8 eV. The larger ones among them had had about 50 to 65 starts on PET-MAD, where later ones have 112."], "first_starts_that_became_something_else_on_PET-MAD": {"cyclo[C(O)CCC(O)CH]*": 6, "CHC(C)O* + CCO*": 4, "CC(O)CHCCO*": 2, "CCCHC(C)O* + O*": 2, "others": 1}, "formation_energy_eV": {"reaction": "5 CH4(g) + 2 H2O(g) → CC(O)CHC(C)O* + 11.5 H2(g)", "rev-vdW-DF2": 4.36, "r²SCAN+rVV10": 5.0, "optB88-vdW": 4.46, "RPBE": 6.86, "range": "2.50 eV, 48% of their mean size (0.64 eV without RPBE)", "signs": "agree"}, "in_rev-vdW-DF2": {"bonded": "C to 4 Mo (×2); C to 1 Mo (×3); O to 2 Mo (×2)", "bonds_to_the_slab_Å": {"C1–Mo(s)": [2.19, 2.23, 2.31, 2.32], "C2–Mo(s)": [2.29], "O3–Mo(s)": [2.08, 2.29], "C4–Mo(s)": [2.14], "C6–Mo(s)": [2.3], "C7–Mo(s)": [2.19, 2.23, 2.3, 2.32], "O8–Mo(s)": [2.09, 2.29]}, "own_bonds_Å": {"C1–C2": 1.46, "C2–O3": 1.36, "C2–C4": 1.49, "C4–H5": 1.09, "C4–C6": 1.49, "C6–C7": 1.45, "C6–O8": 1.36}, "bader_charge_e": -3.11, "bader_charges_e": {"C1": -0.88, "C2": 0.49, "O3": -1.12, "C4": -0.18, "H5": 0.08, "C6": 0.49, "C7": -0.87, "O8": -1.12}, "work_function_eV": {"clean": 4.27, "with_it": 4.35}, "d_band_centre_of_the_bonded_atoms_when_clean_eV": -0.17, "largest_move_of_a_slab_atom_Å": 0.27, "wavenumbers_cm-1": "168 252 256 271 291 358 392 396 445 467 534 571 574 618 671 730 856 875 1069 1081 1114 1126 1211 3050", "poses_and_their_eV_above_it_on_the_structures_mesh": [["C to 4 Mo (×2); C to 1 Mo (×3); O to 2 Mo (×2)", 0.0], ["C to 4 Mo (×2); C to 1 Mo (×3); O to 1 Mo; O to 2 Mo", 0.01], ["C to 2 Mo (×3); O to 1 Mo; C to 1 Mo; C to 4 Mo; O to 2 Mo", 0.24], ["C to 4 Mo; C to 1 Mo (×2); O to 2 Mo; C to 2 Mo (×2); O to 1 Mo", 0.45]], "structure_Å": "C1 0.00 0.00 0.61; C2 0.08 -1.20 1.44; O3 -0.86 -2.18 1.36; C4 1.39 -1.60 2.02; H5 1.99 -0.91 2.62; C6 1.97 -2.84 1.44; C7 3.17 -2.75 0.62; O8 1.14 -3.91 1.36; Mo(s) -0.65 -0.65 -1.51; Mo(s) 1.06 1.44 -0.65; Mo(s) -1.50 1.66 0.04; Mo(s) 1.88 -1.04 0.02; Mo(s) 0.04 -3.16 -0.51; Mo(s) -2.46 -2.47 0.05; Mo(s) 2.63 -3.50 -1.50; Mo(s) 4.44 -1.49 -0.66; Mo(s) 5.04 -3.96 0.04; Mo(s) 1.07 -5.54 0.06"}, "run_times": ["a search for a fragment's poses with the learned potential PET-MAD (92 atoms): 1,076 s on 16 vCPUs (Intel Xeon).", "relaxations with a learned potential, and not DFT (92 atoms): 23 s on one shared H100.", "rev-vdW-DF2 relaxation of a slab, 6 runs (84 to 92 atoms): 71 to 280 s each on 16 vCPUs (AMD EPYC, Intel Xeon).", "rev-vdW-DF2 single point on a slab, with a search for lower electronic states, 4 runs (84 to 92 atoms): 55 to 1,524 s each on 16 vCPUs (AMD EPYC, Intel Xeon).", "r²SCAN+rVV10 single point on a slab, with a search for lower electronic states, 2 runs (84 to 92 atoms): 183 to 237 s each on 16 vCPUs (AMD EPYC).", "optB88-vdW single point on a slab, with a search for lower electronic states, 2 runs (84 to 92 atoms): 81 to 176 s each on 16 vCPUs (Intel Xeon).", "RPBE single point on a slab, with a search for lower electronic states, 2 runs (84 to 92 atoms): 57 to 168 s each on 16 vCPUs (AMD EPYC, Intel Xeon).", "rev-vdW-DF2 force constants of an adsorbate by finite differences in the DFT code, 2 runs (92 atoms): 500 to 552 s each on 16 vCPUs (AMD EPYC)."]}